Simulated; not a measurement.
{"formula": "Ge4SiS6", "space_group": "Cc", "property": "band gap under pressure", "method": {"name": "r²SCAN+rVV10, from cells of slightly less and more volume with the shape and atoms relaxed, at 0 K", "program": "dft", "known_error": "In our tests of r²SCAN on nine mostly stiff crystals without moments, the gap's dE/d ln V was on average 1.0 eV from the measured one and its dE/dP 7 meV per GPa, though a soft crystal's error per GPa can be many times that."}, "notes": ["Its molecules, chains or layers are only weakly bound to one another, so the modulus, and any slope per GPa, is rough.", "The remaining notes are on the crystal's structure and ground state.", "The gap in r²SCAN+rVV10 is typically 20 to 30% too narrow, by our tests."], "values": {"gap_slope_with_pressure_meV_per_GPa": -163, "gap_slope_with_log_volume_eV": 2.77, "least_direct_gap_slope_with_log_volume_eV": 2.41, "hydrostatic_bulk_modulus_GPa": 17.0}, "structure": {"cell": {"a": 13.762, "b": 6.585, "c": 12.298, "beta": 110.94}, "sites": [["Ge", "4a", 0, 0.0534, 0], ["Ge", "4a", 0.0424, 0.3742, 0.2851], ["Ge", "4a", 0.2261, 0.2797, 0.7194], ["Ge", "4a", 0.3701, 0.0943, 0.0613], ["Si", "4a", 0.3175, 0.2331, 0.2897], ["S", "4a", 0.0644, 0.2469, 0.4642], ["S", "4a", 0.2306, 0.2474, 0.11], ["S", "4a", 0.2505, 0.0004, 0.8622], ["S", "4a", 0.3068, 0.4968, 0.3863], ["S", "4a", 0.3717, 0.2288, 0.6609], ["S", "4a", 0.4812, 0.2301, 0.3225]], "relaxed_in": "r²SCAN+rVV10", "starting_structure": "a calculated one from the Alexandria database"}, "ground_state": {"method": "r²SCAN+rVV10", "program": "dft", "energy_above_hull_meV_per_atom": 123, "band_gap_eV": 1.72, "magnetic_order": "none"}, "notes_on_the_results": {"notes": ["With 2% less and more volume (steps of 0.02 in ln V), and the shape and atoms relaxed, the pressure changes by +0.36 and −0.32 GPa, which is a bulk modulus of 17.0 GPa. Each 1% of volume changes a by 0.55%, b by 0.16% and c by 0.19%, and the angles too.", "The r²SCAN+rVV10 gap changes by −57 meV when squeezed and by +54 meV when stretched, so dE/d ln V is 2.77 eV and dE/dP is −162.8 meV per GPa.", "The least direct gap changes by −50 meV when squeezed and by +47 meV when stretched, so its dE/d ln V is 2.41 eV and its dE/dP is −141.7 meV per GPa."]}, "run_times": {"this_property": ["r²SCAN+rVV10 relaxation in a fixed cell, 9 runs (22 atoms, 81 k-points): from 17 s (1 step) to 73 s (8 steps) on 16 vCPUs (AMD EPYC), summing to 7.4 min.", "r²SCAN+rVV10 single point with band energies, 3 runs (22 atoms, 24 k-points, bands at 36 k-points): 16 to 21 s each on 16 vCPUs (AMD EPYC), summing to 56 s.", "Together these used 2.2 vCPU-hours."]}}